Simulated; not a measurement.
{"film": "amorphous In–Ga–Zn oxide (In:Ga:Zn = 1:2:1)", "defect": "one added H", "series": "Added H atoms in amorphous In–Ga–Zn oxide (In:Ga:Zn = 1:2:1), from site to site", "method": "Plane-wave PAW DFT in our DFT code, at the one k-point (¼, ¼, ¼) and at the film's own fixed lattice. r²SCAN found the structures, with the middle of a smooth cutoff at 330 eV in the searches and then at 540 eV. HSE06, DD-PBE0 and HISS are single points at those structures, at 510 eV. DD-PBE0 has 1/ε∞ = 0.287 of exact exchange, by the film's calculated ε∞, and HISS is a double range-separated hybrid. An even number of electrons was relaxed without spin, and then tested for a lower magnetic state in r²SCAN, but in the hybrids only at saddles with a narrow gap. \"HSE06, relaxed\" is no single point, but has each structure converged again in HSE06. At each charge DFT relaxed starting structures about the site, and for a full shell that stayed there a learned potential proposed more. The lowest form at the site was taken, which needn't be the lowest in the cell. Where hops were searched, it then settled, step by step, into any lower minimum that it reaches with its electrons kept, either over less than 0.2 eV or, if that minimum is no hop away, by a way no higher than its lowest hop. Values are for the settled form unless they say otherwise. H was searched throughout one sphere, of radius 3.5 Å about an O, so its forms lie at different places. At +1 it's a hydroxyl. At −1 it was searched as H⁻ on metal, and separately as a hydroxyl beside two electrons that metals trap within 4.2 Å of the H, and a level takes the lower of those in each method unless it says otherwise. That second search mostly began by drawing two metals together as the O between them made way. It had no learned potential, hops or settling, so how fast its form arises is unknown, and charge 0 wasn't started from it. A hop moves an O or H by over 1.5 Å to another site, or changes what an H is bonded to. It keeps any trapped electrons at every minimum and saddle on its way, and in r²SCAN has a barrier back of at least 0.15 eV. Its barrier is r²SCAN's highest saddle over the start, with no zero-point energy or correction for images. Where it has several, those within 0.1 eV of that one were tested too, and some lower ones, as where its prefactor is large. Its rate adds the waiting time over any of them that lengthens the wait by a quarter or more in some method. An untested one may still be the slowest. A rate is along that one way, and counts no time in any minimum but the start. A hop's end may fall further. A single hop may be undone, so these aren't the activation energies of diffusion. Climbing-image nudged elastic bands (NEBs) ran towards the likeliest neighbouring minima. A saddle was sought at each hump, and any that converged was relaxed down both sides, until saddles, or NEBs with no hump, joined the two ends, or a few rounds had run. The lowest hops found are given, with each sort of end in turn. Rates are from harmonic transition-state theory with quantum modes and no thermal expansion, times Skodje and Truhlar's tunnelling factor for a parabolic barrier. A prefactor is one saddle's rate divided by exp(−barrier/kT), so it includes the zero-point energy, which the barrier leaves out. Every method's rate has r²SCAN's prefactor, in which any other mode within 15 cm⁻¹ of zero counts as 15. The modes are the whole cell's, at the lower cutoff. Structures and charges are r²SCAN's. In, Ga and Zn count as bonded to O within 2.65, 2.35 and 2.5 Å, and to H within 2.45, 2.2 and 2.25. A bond to O is broken or made if it passes that by 0.15 Å on both sides. Coordinates are in Å from the O, the vacant site, the H or the middle of two H.", "film's_making": "The film is modelled by 8 cubic, periodic and stoichiometric cells of 171 atoms, with no surface and no hydrogen of their own. A learned potential cooled each from a melt, at 10 K/ps from 1,900 to 700 K, at no pressure. r²SCAN relaxed the cells to zero pressure, though a cube keeps a shear stress of about 1 GPa, and aged them: it put a vacancy (neutral, and +2) or a proton at each O, or a hydride beside each metal atom, relaxed, undid that and relaxed again, and kept any form that was over 0.04 eV lower with no O–O or metal–metal bond. A wider search can still find lower ones. A sputtered or ALD film isn't made so, and its structure may differ.", "known_errors": "At 34 sites r²SCAN's search was repeated with twice the effort and another seed. Of their 50 lowest barriers, 37 stayed within 0.05 eV. The rest moved by a median of 24%, and three several-fold, mostly as the defect began in another form. At the full cutoff and with opposite finite differences, 12 hops' r²SCAN prefactors moved by 0.08 of a decade (root mean square; 20%), but the harmonic approximation itself wasn't tested. Converged again in cells eight times as large, in r²SCAN at the lower cutoff, 61 barriers moved by 0.10 eV (root mean square; 12% of their mean), and most where the defect rearranges the film widely. Nine more had saddles whose filled level lay over r²SCAN's conduction edge or within 0.3 eV of it, and at least four of those ionised. Even with their electrons kept at the defect, the nine fell by 25% on average (17% in HSE06 at those structures), and two by over 75%. At the same structures, 31 r²SCAN barriers differed in VASP by 0.05 eV (root mean square; 6%). Against the RPA at the same structures, 36 barriers of defects with H were on average 12% lower in r²SCAN, and 7 to 8% in HSE06 and DD-PBE0, while HISS's scattered by 12%. For 24 of bare vacancies, the root mean square difference was 5% in HSE06 and DD-PBE0, 10% in r²SCAN and 14% in HISS. ", "lab_check": "We found no measurement of single hops in a film, or of H⁻'s, so only H⁺'s long-range diffusion was tested. For H⁺ in crystalline In₂O₃, HSE06's diffusivity at 450 °C was 6 times the measured one, within our bar of 30 times, but its activation energy was 44% (0.21 eV) too high, which misses our bar of 25%. In amorphous InGaZnO₄, HSE06's diffusivity (a geometric mean of eight cells) was off from four measured ones by a factor of 12 (from the logarithms' root mean square), within the bar of 30, being about 12 times too low at 100 °C and 19 times too high at 400. Its activation energy was 54% (0.44 eV) over the slope through those four, which misses the bar of 25%, and the other methods' were 46 to 68% over. The search was widened after the first comparison, in which HSE06 had a factor of 14 and 61%. The four are from one study, by way of a later paper's figure, of films rich in H whose ratio we took to be 1:1:1, and don't lie on one line: deuterium's slope up to 200 °C is 0.89 eV, and H's from 300 °C is 1.29. In crystalline ZnO, where we set no bar as measured slopes disagree, HSE06's diffusivity at 300 °C was about 85 times two measured ones, which traps may lower. Models of films' anneals and transistors' drift that were built on like calculations have missed their tests against measurements.", "cell": {"atoms": "In18 Ga36 Zn18 O99", "side_Å": 12.93, "film's_density_g/cm³": 5.66}, "site": "cell 8, site 91, an O that was chosen at random, apart from its cell's others", "charges": [{"charge": "+1", "start": {"hydrogen_is": "a hydroxyl", "hydrogen": [{"nearest_O_Å": 0.975, "next_O_Å": 2.15, "between_those_O_Å": 2.97, "nearest_O's_metals": "Ga at 1.89 Å (4 O), In at 2.23 Å (6 O)", "Bader_charge_e": 0.62}]}, "search": "17 relaxations at neighbouring places, 33 NEBs and 36 saddles", "hops": [{"hop": "the proton moves to another O", "saddles_on_the_way": 2, "H_moves_Å": [2.32], "film's_change": {"furthest_move": "Zn by 0.85 Å", "move_over_0.5_Å": "1 Zn", "bonds_broken": "1 Zn–O", "bonds_made": "1 Zn–O"}, "saddle": {"its_unstable_mode_moves_most": "H", "hydrogen": [{"nearest_O_Å": 1.168, "next_O_Å": 1.28, "between_those_O_Å": 2.44, "nearest_O's_metals": "Zn at 1.99 Å (4 O), Zn at 2.07 Å (4 O), In at 2.09 Å (5 O)", "Bader_charge_e": 0.62}], "atoms_within_3.5_Å_of_the_moving_H_xyz": "H 0.00 0.00 0.00; O 0.04 0.00 -1.17; O 0.00 0.22 1.26; Zn -0.91 1.81 -0.82; In 1.77 -1.12 -1.48; Ga -1.84 0.08 1.82; In 0.69 -1.78 1.98; O -0.52 -2.70 0.53; O -2.12 1.81 0.71; O 2.34 -1.60 0.51; Zn -1.34 -0.42 -2.54; O -2.86 -0.66 0.43; In 1.33 1.40 2.54; O -2.39 1.22 -2.00; O -1.25 -1.46 2.90; O 0.18 3.21 -1.33", "imaginary_wavenumber_cm⁻¹": 676}, "end": {"hydrogen_is": "a hydroxyl", "hydrogen": [{"nearest_O_Å": 1.003, "next_O_Å": 1.65, "between_those_O_Å": 2.65, "nearest_O's_metals": "Ga at 1.98 Å (5 O), In at 2.22 Å (5 O), In at 2.27 Å (6 O)", "Bader_charge_e": 0.62}]}, "end_over_the_start_eV": {"r²SCAN": 0.78, "HSE06": 0.77, "DD-PBE0": 0.77, "HISS": 0.78, "HSE06, relaxed": 0.77}, "barrier_eV": {"r²SCAN": 0.96, "HSE06": 0.96, "DD-PBE0": 0.98, "HISS": 1.03, "HSE06, relaxed": 0.97}, "barrier's_range_across_methods": {"eV": 0.07, "percent_of_their_mean": 8}, "zero-point_change_eV": -0.12, "rates": {"100 °C": {"prefactor_THz": 120.0, "log10_of_the_rate_per_second": {"r²SCAN": 1.2, "HSE06": 1.1, "DD-PBE0": 0.9, "HISS": 0.2, "HSE06, relaxed": 1.0}, "range_in_decades": 1.0, "H's_rate_over_D's": 3.8}, "250 °C": {"prefactor_THz": 42.0, "log10_of_the_rate_per_second": {"r²SCAN": 4.4, "HSE06": 4.3, "DD-PBE0": 4.2, "HISS": 3.7, "HSE06, relaxed": 4.3}, "range_in_decades": 0.7, "H's_rate_over_D's": 2.7}, "400 °C": {"prefactor_THz": 24.0, "log10_of_the_rate_per_second": {"r²SCAN": 6.2, "HSE06": 6.2, "DD-PBE0": 6.1, "HISS": 5.7, "HSE06, relaxed": 6.1}, "range_in_decades": 0.5, "H's_rate_over_D's": 2.2}}}, {"hop": "the proton moves to another O", "saddles_on_the_way": 1, "H_moves_Å": [1.68], "film's_change": {"furthest_move": "O by 0.82 Å", "move_over_0.5_Å": "1 O", "bonds_broken": "1 In–O and 1 Ga–O"}, "saddle": {"its_unstable_mode_moves_most": "H", "hydrogen": [{"nearest_O_Å": 1.278, "next_O_Å": 1.3, "between_those_O_Å": 2.57, "nearest_O's_metals": "Ga at 1.88 Å (4 O), Zn at 2.21 Å (4 O), In at 2.43 Å (6 O)", "Bader_charge_e": 0.61}], "atoms_within_3.5_Å_of_the_moving_H_xyz": "H 0.00 0.00 0.00; O 0.71 -0.33 1.01; O -0.61 0.21 -1.12; Ga 1.40 -1.96 0.38; Zn 0.20 1.94 -1.69; O -1.40 1.71 1.34; O 1.54 -1.70 -1.47; Zn -0.20 -1.30 -2.39; Zn -0.44 -0.86 2.83; O 1.73 2.39 -0.67; O -0.06 -3.06 0.57; In -2.82 0.39 -1.48; Ga -2.74 0.50 1.79; O -3.27 -0.52 0.36", "imaginary_wavenumber_cm⁻¹": 1382}, "end": {"hydrogen_is": "a hydroxyl", "hydrogen": [{"nearest_O_Å": 0.977, "next_O_Å": 2.41, "between_those_O_Å": 3.33, "nearest_O's_metals": "Zn at 2.05 Å (4 O), Zn at 2.10 Å (4 O), In at 2.25 Å (6 O)", "Bader_charge_e": 0.61}]}, "end_over_the_start_eV": {"r²SCAN": 0.34, "HSE06": 0.35, "DD-PBE0": 0.34, "HISS": 0.32, "HSE06, relaxed": 0.34}, "barrier_eV": {"r²SCAN": 1.06, "HSE06": 1.16, "DD-PBE0": 1.2, "HISS": 1.33, "HSE06, relaxed": 1.14}, "barrier's_range_across_methods": {"eV": 0.27, "percent_of_their_mean": 23}, "zero-point_change_eV": -0.15, "rates": {"100 °C": {"prefactor_THz": 5800.0, "log10_of_the_rate_per_second": {"r²SCAN": 1.4, "HSE06": 0.2, "DD-PBE0": -0.4, "HISS": -2.2, "HSE06, relaxed": 0.3}, "range_in_decades": 3.6, "H's_rate_over_D's": 10.3}, "250 °C": {"prefactor_THz": 660.0, "log10_of_the_rate_per_second": {"r²SCAN": 4.6, "HSE06": 3.7, "DD-PBE0": 3.3, "HISS": 2.0, "HSE06, relaxed": 3.8}, "range_in_decades": 2.6, "H's_rate_over_D's": 4.0}, "400 °C": {"prefactor_THz": 270.0, "log10_of_the_rate_per_second": {"r²SCAN": 6.5, "HSE06": 5.8, "DD-PBE0": 5.5, "HISS": 4.5, "HSE06, relaxed": 5.9}, "range_in_decades": 2.0, "H's_rate_over_D's": 2.8}}}, {"hop": "the proton moves to another O", "saddles_on_the_way": 1, "H_moves_Å": [2.11], "film's_change": {"furthest_move": "Ga by 0.82 Å", "move_over_0.5_Å": "1 Ga and 3 O", "bonds_broken": "1 Ga–O", "bonds_made": "1 Ga–O"}, "saddle": {"its_unstable_mode_moves_most": "H", "hydrogen": [{"nearest_O_Å": 1.155, "next_O_Å": 1.34, "between_those_O_Å": 2.47, "nearest_O's_metals": "Ga at 1.81 Å (4 O), In at 2.29 Å (6 O)", "Bader_charge_e": 0.61}], "atoms_within_3.5_Å_of_the_moving_H_xyz": "H 0.00 0.00 0.00; O 0.02 0.22 1.13; O 0.06 -0.63 -1.19; Ga 0.02 -1.56 1.47; In 1.94 1.71 -0.32; Ga 1.59 -0.65 -2.24; Zn -1.50 -0.64 -2.37; O 0.33 2.90 -0.39; O 2.86 -0.22 -0.78; O -1.43 -2.50 0.94; O 1.71 -2.15 1.47; Zn -1.14 2.57 -1.50; O -2.35 1.07 -1.95; O 1.67 1.32 -2.59; O 2.60 1.29 1.69; In 0.89 1.21 3.01", "imaginary_wavenumber_cm⁻¹": 831}, "end": {"hydrogen_is": "a hydroxyl", "hydrogen": [{"nearest_O_Å": 0.974, "next_O_Å": 2.04, "between_those_O_Å": 2.92, "nearest_O's_metals": "Ga at 1.90 Å (5 O), Zn at 2.07 Å (4 O)", "Bader_charge_e": 0.58}]}, "end_over_the_start_eV": {"r²SCAN": 0.81, "HSE06": 0.85, "DD-PBE0": 0.86, "HISS": 0.91}, "barrier_eV": {"r²SCAN": 1.39, "HSE06": 1.41, "DD-PBE0": 1.43, "HISS": 1.48, "HSE06, relaxed": 1.41}, "barrier's_range_across_methods": {"eV": 0.09, "percent_of_their_mean": 7}, "zero-point_change_eV": -0.11, "rates": {"100 °C": {"prefactor_THz": 380.0, "log10_of_the_rate_per_second": {"r²SCAN": -4.2, "HSE06": -4.5, "DD-PBE0": -4.7, "HISS": -5.4, "HSE06, relaxed": -4.4}, "range_in_decades": 1.3, "H's_rate_over_D's": 4.5}, "250 °C": {"prefactor_THz": 120.0, "log10_of_the_rate_per_second": {"r²SCAN": 0.7, "HSE06": 0.5, "DD-PBE0": 0.3, "HISS": -0.2, "HSE06, relaxed": 0.5}, "range_in_decades": 0.9, "H's_rate_over_D's": 3.0}, "400 °C": {"prefactor_THz": 64.0, "log10_of_the_rate_per_second": {"r²SCAN": 3.4, "HSE06": 3.2, "DD-PBE0": 3.1, "HISS": 2.7, "HSE06, relaxed": 3.3}, "range_in_decades": 0.7, "H's_rate_over_D's": 2.4}}, "notes": ["At the end, relaxing in HSE06 led to another structure, with a move of 0.9 Å, so that has no value."]}]}, {"charge": "−1", "start": {"hydrogen_is": "H on metal", "hydrogen": [{"nearest_O_Å": 2.538, "its_metals": "Ga at 1.57 Å (4 O)", "Bader_charge_e": -0.39}]}, "search": "22 relaxations at neighbouring places, 15 NEBs and 16 saddles", "ionising": "It can give electrons to the conduction band, as it becomes a hydroxyl. In r²SCAN the lowest such way found has its top 1.54 eV over the start. That is only an upper bound, and has no rate, since the band lies well over its true edge at this k-point.", "hops": [{"hop": "H moves among the metals", "saddles_on_the_way": 1, "H_moves_Å": [4.08], "film's_change": {"furthest_move": "Zn by 0.74 Å", "move_over_0.5_Å": "1 Zn and 1 In", "bonds_broken": "2 In–O and 1 Zn–O", "bonds_made": "1 Zn–O"}, "saddle": {"its_unstable_mode_moves_most": "H", "hydrogen": [{"nearest_O_Å": 2.266, "its_metals": "Ga at 1.60 Å (4 O), In at 2.22 Å (5 O)", "Bader_charge_e": -0.44}], "atoms_within_3.5_Å_of_the_moving_H_xyz": "H 0.00 0.00 0.00; Ga 0.26 1.54 -0.31; In 0.38 -2.13 0.48; O -1.52 -1.50 0.76; O 1.35 0.54 -1.86; O -1.07 1.87 1.03; Zn -1.75 0.19 1.68; O 2.23 -1.54 -0.38; O 1.87 1.98 0.61; Ga 1.55 -1.40 -2.24; O 0.06 -2.55 -1.71; In 3.11 0.43 -0.30; Zn -2.73 -1.46 -0.64; O 0.56 3.17 -1.24", "imaginary_wavenumber_cm⁻¹": 246}, "end": {"hydrogen_is": "H on metal", "hydrogen": [{"nearest_O_Å": 2.541, "its_metals": "In at 1.80 Å (4 O)", "Bader_charge_e": -0.45}]}, "end_over_the_start_eV": {"r²SCAN": 0.69, "HSE06": 0.61, "DD-PBE0": 0.58, "HISS": 0.47}, "barrier_eV": {"r²SCAN": 1.16, "HSE06": 1.15, "DD-PBE0": 1.14, "HISS": 1.08, "HSE06, relaxed": 1.15}, "barrier's_range_across_methods": {"eV": 0.08, "percent_of_their_mean": 7}, "zero-point_change_eV": 0.02, "rates": {"100 °C": {"prefactor_THz": 4.2, "log10_of_the_rate_per_second": {"r²SCAN": -3.1, "HSE06": -2.9, "DD-PBE0": -2.7, "HISS": -2.0, "HSE06, relaxed": -2.9}, "range_in_decades": 1.1, "H's_rate_over_D's": 1.2}, "250 °C": {"prefactor_THz": 5.0, "log10_of_the_rate_per_second": {"r²SCAN": 1.5, "HSE06": 1.6, "DD-PBE0": 1.7, "HISS": 2.3, "HSE06, relaxed": 1.6}, "range_in_decades": 0.8, "H's_rate_over_D's": 1.2}, "400 °C": {"prefactor_THz": 5.5, "log10_of_the_rate_per_second": {"r²SCAN": 4.0, "HSE06": 4.1, "DD-PBE0": 4.2, "HISS": 4.7, "HSE06, relaxed": 4.1}, "range_in_decades": 0.6, "H's_rate_over_D's": 1.2}}, "notes": ["At the end, relaxing in HSE06 led to another structure, with a move of 0.7 Å, so that has no value."]}, {"hop": "H moves among the metals", "saddles_on_the_way": 1, "at_the_highest": "a rearrangement on the way", "H_moves_Å": [2.88], "film's_change": {"furthest_move": "O by 0.83 Å", "move_over_0.5_Å": "1 O", "bonds_broken": "1 Zn–O"}, "saddle": {"its_unstable_mode_moves_most": "H", "hydrogen": [{"nearest_O_Å": 2.449, "its_metals": "Ga at 1.66 Å (4 O)", "Bader_charge_e": -0.46}], "atoms_within_3.5_Å_of_the_moving_H_xyz": "H 0.00 0.00 0.00; Ga 1.09 0.36 1.20; Ga -0.40 2.33 0.19; O 1.44 1.97 0.20; O 1.96 -1.35 1.00; O -0.21 0.75 2.49; O -2.15 1.81 0.33; O -0.93 -3.06 -0.14; Ga 2.97 -1.38 -0.52; Zn 2.35 1.97 -1.47", "imaginary_wavenumber_cm⁻¹": 106}, "end": {"hydrogen_is": "H on metal", "hydrogen": [{"nearest_O_Å": 2.47, "its_metals": "Ga at 1.61 Å (4 O)", "Bader_charge_e": -0.44}]}, "end_over_the_start_eV": {"r²SCAN": 1.16, "HSE06": 1.24, "DD-PBE0": 1.27, "HISS": 1.37, "HSE06, relaxed": 1.23}, "barrier_eV": {"r²SCAN": 1.44, "HSE06": 1.49, "DD-PBE0": 1.52, "HISS": 1.63, "HSE06, relaxed": 1.49}, "barrier's_range_across_methods": {"eV": 0.19, "percent_of_their_mean": 13}, "zero-point_change_eV": -0.04, "rates": {"100 °C": {"prefactor_THz": 53.0, "log10_of_the_rate_per_second": {"r²SCAN": -5.7, "HSE06": -6.4, "DD-PBE0": -6.8, "HISS": -8.3, "HSE06, relaxed": -6.4}, "range_in_decades": 2.6, "H's_rate_over_D's": 1.2}, "250 °C": {"prefactor_THz": 44.0, "log10_of_the_rate_per_second": {"r²SCAN": -0.2, "HSE06": -0.7, "DD-PBE0": -1.0, "HISS": -2.0, "HSE06, relaxed": -0.7}, "range_in_decades": 1.8, "H's_rate_over_D's": 1.2}, "400 °C": {"prefactor_THz": 40.0, "log10_of_the_rate_per_second": {"r²SCAN": 2.8, "HSE06": 2.5, "DD-PBE0": 2.2, "HISS": 1.4, "HSE06, relaxed": 2.5}, "range_in_decades": 1.4, "H's_rate_over_D's": 1.1}}}]}], "note_on_the_runs": "A run of rough relaxations has up to four, with the time of all and the steps of the longest.", "run_times": ["rough r²SCAN relaxations of a search, in our DFT code, 11 runs (172 atoms): 126 to 481 s each on 8 vCPUs (AMD EPYC).", "rough r²SCAN bands, with their saddles and descents, in our DFT code, 48 runs (172 atoms): 179 to 2,632 s each on 8 vCPUs (AMD EPYC).", "r²SCAN saddle search and single point, in our DFT code, 6 runs (172 atoms): 292 to 354 s each on 8 vCPUs (AMD EPYC).", "single points in HSE06, DD-PBE0, HISS, with the search for lower states, in our DFT code, 10 runs (172 atoms): 38 to 82 s each on one H200.", "HSE06 saddle search and single point, in our DFT code, 5 runs (172 atoms): 34 to 39 s each on one H200.", "r²SCAN relaxation and single point, in our DFT code, 5 runs (172 atoms): 233 to 289 s each on 8 vCPUs (AMD EPYC).", "HSE06 relaxation and single point, in our DFT code, 5 runs (172 atoms): 25 to 29 s each on one H200.", "the whole cell's rough r²SCAN force constants, by finite differences, in our DFT code, 7 runs (172 atoms): 157 to 219 s each on one H200."]}